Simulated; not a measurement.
{"formula": "SrNbO3", "space_group": "Pm-3m", "property": "thermal expansion", "method": {"name": "harmonic phonons by finite displacements in r²SCAN", "program": "Our DFT code for the forces and phonopy 4.13 for the interpolation, with our own scripts for the force constants and sums", "known_error": "In our tests of r²SCAN, 11 of 136 crystals with a measured structure had an imaginary mode, and in 7 crystals whose lowest mode was at 20i to 73i cm⁻¹, VASP's lay within 9 cm⁻¹ of it."}, "notes": ["The electrons are smeared by 0.15 eV, which weakens any anomaly that comes from the Fermi surface.", "In a metal an imaginary mode can depend on the functional: in our test on a compound without moments, one of about 70i cm⁻¹ in r²SCAN was a real 75 in PBEsol.", "The k-points can move a metal's low modes far: in our tests a denser mesh raised one by half in one metal, and made a large imaginary one real in another.", "The remaining notes are on the crystal's structure and ground state.", "A measured crystal that otherwise matches it is reported with a distortion to a lower symmetry, which the calculated one lacks."], "caution": "Some of these results are doubtful; see the notes after them.", "values": {"mean_linear_expansion_at_300_K_1e-6_per_K": null}, "structure": {"cell": {"a": 4.038}, "sites": [["Sr", "1a", 0, 0, 0], ["Nb", "1b", 0.5, 0.5, 0.5], ["O", "3c", 0, 0.5, 0.5]], "relaxed_in": "r²SCAN", "starting_structure": "a calculated one from the Materials Project"}, "ground_state": {"method": "r²SCAN", "program": "our DFT code", "energy_above_hull_meV_per_atom": 4, "magnetic_order": "none"}, "notes_on_the_results": {"notes": ["No expansion was calculated, since the quasi-harmonic approximation needs every phonon to be real.", "The imaginary modes weren't calculated again with more k-points, although too few can make one where the bands are steep.", "There are imaginary modes at 2 of the 6 wavevectors that were calculated. The lowest calculated mode is 91i cm⁻¹ at M. It has 100% of its kinetic energy on O. O moves furthest. So the crystal, as calculated, would distort at 0 K, unless zero-point motion prevents it. Heat can make such a structure stable, which harmonic phonons can't show."]}, "run_times": {"this_property": ["Our DFT code, r²SCAN single point (5 atoms, 12×12×12 k-mesh): 5 s on 4 vCPUs (AMD EPYC).", "Our DFT code, r²SCAN single point, 15 runs: from 12 s (5 atoms, 12×12×12 k-mesh) to 91 s (20 atoms, 432 k-points) on 16 vCPUs (AMD EPYC), summing to 11 min.", "phonopy, phonon spectrum and thermal properties from given force constants (5 atoms): 3 s on 4 vCPUs (AMD EPYC).", "phonopy, phonon density of states from given force constants (5 atoms): 2 s on 4 vCPUs (AMD EPYC).", "Together these used 2.9 vCPU-hours."]}}